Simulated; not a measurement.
{"formula": "Bi2Te2BrCl", "space_group": "P3m1", "property": "refractive index and optical absorption", "method": {"name": "r²SCAN+rVV10 by independent particles, moved to HSE06's gap, without excitons, local fields, phonons or spin–orbit coupling", "program": "dft", "known_error": "In our test on PbTe, whose gap spin–orbit coupling nearly closes, this method falsely made it a solar cell of 28% efficiency."}, "notes": ["Local fields would lower the index and the absorption most for light polarised perpendicular to its layers. In our tests on four layered semiconductors, that index less the one within the layers was 0.2 to 0.6 too high, so a large birefringence may be half the real one, and a small one many times too small or of the wrong sign. If p, d or f levels of Bi and Te form a band edge, spin–orbit coupling mixes them, which can brighten a weak or forbidden transition, though not one that parity forbids, and can shrink the spread between polarisations.", "The onsets share the error of HSE06's gap. In our tests on 56 compounds of Tl, Pb or Bi, HSE06 without spin–orbit coupling missed the measured gap by 0.5 eV on average, and was usually too wide.", "The remaining notes are on the crystal's structure and ground state.", "The ground state's two gaps alone don't show whether spin–orbit coupling has inverted the bands.", "Without spin–orbit coupling, the gap in r²SCAN+rVV10 of a compound of Pb, Bi or Po can be far wider than the real one, as it is in PbTe and Bi₂Te₃.", "With spin–orbit coupling a gap in r²SCAN+rVV10 is usually too narrow, unless the bands are inverted, so it needn't be nearer the real one than the gap without."], "caution": "Some of these results are doubtful; see the notes after them.", "values": {"refractive_index_at_long_wavelengths": 3.05, "electronic_permittivity": 9.31, "refractive_index_at_589_nm": 3.62, "refractive_index_at_589_nm_by_polarisation": {"across c": 3.79, "along c": 3.27}, "birefringence_at_long_wavelengths": 0.283, "birefringence_at_589_nm": 0.516, "abbe_number": null, "onset_of_direct_absorption_at_1_per_μm_eV": 2.04, "onset_above_band_gap_eV": 0.31, "onset_of_direct_absorption_at_10_per_μm_eV": 2.61, "direct_absorption_at_589_nm_per_μm": 1.1, "efficiency_of_an_ideal_solar_cell_0.5_μm_thick_by_direct_absorption_percent": 20.3}, "structure": {"cell": {"a": 4.269, "c": 12.949}, "sites": [["Bi", "1a", 0, 0, 0], ["Bi", "1b", "1/3", "2/3", 0.486], ["Te", "1a", 0, 0, 0.3516], ["Te", "1b", "1/3", "2/3", 0.8655], ["Br", "1c", "2/3", "1/3", 0.6312], ["Cl", "1c", "2/3", "1/3", 0.1282]], "relaxed_in": "r²SCAN+rVV10", "starting_structure": "a calculated one from the Open Quantum Materials Database"}, "ground_state": {"method": "r²SCAN+rVV10", "program": "dft", "energy_above_hull_meV_per_atom": 0, "magnetic_order": "none"}, "notes_on_the_results": {"notes": ["Spin–orbit coupling takes much of HSE06's gap, so this spectrum, which lacks it, may be far from the real one.", "Every transition is moved up by 0.29 eV, which makes the least direct gap 1.75 eV, as in HSE06. The band gap in HSE06 is 1.73 eV, and without phonons nothing is absorbed between the two.", "The transition across r²SCAN+rVV10's least direct gap, at Γ, is weak: its Kane energy 2|p|²/m is 0.80 eV, as a mean over polarisations (0.00 across c and 2.4 along c). The first transition at that point whose mean Kane energy is 1 eV or more lies 0.61 eV higher.", "Some polarisation reaches 1 per μm at 1.80 eV, and at 2.24 eV all of them do, a spread of 0.43 eV. By axis, it is first reached at 2.24 eV across c and 1.80 eV along c.", "Up to 9 eV, the mean ε₂, smoothed by 0.1 eV, has peaks of 19 at 3.7 eV, 18 at 4.4 eV and 2.3 at 7.2 eV.", "Light of 589 nm lies above the direct gap, so the index there is the real part of a complex one, which we haven't tested and which can change fast with the wavelength. The mean index rises by 0.6824 from 656 to 486 nm, for an Abbe number of 3.8, which doesn't count, since the crystal absorbs at or near those wavelengths.", "Sunlight (AM1.5G) offers 21.7 mA/cm² above the band gap of 1.73 eV, of which a film 500 nm thick on a mirror, with no reflection at its front, absorbs 15.5. With only the radiative loss of a perfect absorber with that gap, a film's efficiency would be 20.3%.", "Spin–orbit coupling, which is left out, narrows the least direct gap by 1.04 eV, and may move the onsets by as much. The absorption at 589 nm could then be much stronger. A solar cell's efficiency could be far from this one."]}, "run_times": {"this_property": ["HSE06 single point with band energies (6 atoms, 144 k-points, bands at 3 k-points): 31 s on 16 vCPUs (AMD EPYC).", "r²SCAN+rVV10 single point with independent-particle optics (6 atoms, 144 k-points, 74 bands, k·p interpolation between the k-points): 19 s on 4 vCPUs (AMD EPYC).", "r²SCAN+rVV10 single point with independent-particle optics (6 atoms, 144 k-points, 1 k-point for the optics, 11 empty bands): 23 s on 4 vCPUs (Intel Xeon).", "Together these used 11 vCPU-minutes."]}}